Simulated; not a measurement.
{"series": "The ions of Ru(dmbd)(CO)ₙ, in the gas", "what_changes": "the number of CO ligands, n", "about": "These values are gathered from the members' own records, and the series may have further members that aren't given here. A pair of members is compared in the methods that have both. The methods disagree on it if two put it in opposite orders, each by more than any stated margin, and it's otherwise too close to tell if one is within that margin. Signs are counted likewise. A percentage is null where the mean size is within the margin. Agreement between methods doesn't show that they're right.", "quantities": [{"quantity": "the vertical ionisation energy, in eV", "methods_and_checks": ["Single points in PySCF, in a triple-zeta basis with diffuse functions (quadruple zeta for CCSD(T)), on ωB97X-D3(BJ) structures, with a shared spin–orbit shift and, unless the value is vertical, zero-point energy. A member may never have been made. The check that follows covers only the members that are marked as within it. On 24 measured vertical ionisation energies of transition metals' compounds (d⁰ and d¹⁰ halides and oxides, metallocenes and two carbonyls), ωB97M-V is off by a mean of 0.22 eV (2.3%), which passes the limit of 5% that was set beforehand, as do its trends."], "members": [{"member": "Ru(dmbd)", "ωB97M-V": 6.19, "PBE0-D3(BJ)": 6.1, "r²SCAN-D4": 6.1, "B2GP-PLYP-D3(BJ)": 6.26, "CCSD(T)": 6.33}, {"member": "Ru(dmbd)(CO)", "ωB97M-V": 7.29, "PBE0-D3(BJ)": 7.27, "r²SCAN-D4": 7.28, "B2GP-PLYP-D3(BJ)": 7.44}, {"member": "Ru(dmbd)(CO)2", "ωB97M-V": 7.82, "PBE0-D3(BJ)": 7.84, "r²SCAN-D4": 7.85, "B2GP-PLYP-D3(BJ)": 8.08}, {"member": "Ru(dmbd)(CO)3", "ωB97M-V": 8.07, "PBE0-D3(BJ)": 8.08, "r²SCAN-D4": 8.09, "B2GP-PLYP-D3(BJ)": 8.33}], "agreement": {"margin": 0.05, "all methods": {"on_each_member's_sign": {"agree": 4, "disagree": 0}, "on_each_pair's_order": {"agree": 6, "disagree": 0}}, "PBE0-D3(BJ) against ωB97M-V": {"on_each_member's_sign": {"agree": 4, "disagree": 0}, "on_each_pair's_order": {"agree": 6, "disagree": 0}, "mean_difference": -0.02, "mean_absolute_difference_as_percent_of_the_mean_size": 0.5, "mean_absolute_difference_in_changes_between_members_as_percent_of_their_mean_size": 5.8}, "r²SCAN-D4 against ωB97M-V": {"on_each_member's_sign": {"agree": 4, "disagree": 0}, "on_each_pair's_order": {"agree": 6, "disagree": 0}, "mean_difference": -0.0125, "mean_absolute_difference_as_percent_of_the_mean_size": 0.5, "mean_absolute_difference_in_changes_between_members_as_percent_of_their_mean_size": 6.3}, "B2GP-PLYP-D3(BJ) against ωB97M-V": {"on_each_member's_sign": {"agree": 4, "disagree": 0}, "on_each_pair's_order": {"agree": 6, "disagree": 0}, "mean_difference": 0.185, "mean_absolute_difference_as_percent_of_the_mean_size": 2.5, "mean_absolute_difference_in_changes_between_members_as_percent_of_their_mean_size": 11.0}}}, {"quantity": "the adiabatic ionisation energy, in eV", "methods_and_checks": ["Single points in PySCF, in a triple-zeta basis with diffuse functions (quadruple zeta for CCSD(T)), on ωB97X-D3(BJ) structures, with a shared spin–orbit shift and, unless the value is vertical, zero-point energy. A member may never have been made. Each ion has the lowest form that any start reached. Other isomers weren't searched for, and may lie lower. The check that follows covers only the members that are marked as within it. On 23 measured adiabatic ionisation energies of transition metals' compounds (small oxides, carbonyls, Cp compounds and three monofluorides), ωB97M-V is off by a mean of 0.22 eV (2.9%), which passes the limit of 5% that was set beforehand, as do its trends."], "members": [{"member": "Ru(dmbd)", "ωB97M-V": 6.03, "PBE0-D3(BJ)": 5.99, "r²SCAN-D4": 6.0, "B2GP-PLYP-D3(BJ)": 6.15, "CCSD(T)": 6.21}, {"member": "Ru(dmbd)(CO)", "ωB97M-V": 6.62, "PBE0-D3(BJ)": 6.71, "r²SCAN-D4": 6.78, "B2GP-PLYP-D3(BJ)": 6.92}, {"member": "Ru(dmbd)(CO)2", "ωB97M-V": 6.72, "PBE0-D3(BJ)": 6.87, "r²SCAN-D4": 6.98, "B2GP-PLYP-D3(BJ)": 7.19}, {"member": "Ru(dmbd)(CO)3", "ωB97M-V": 7.32, "PBE0-D3(BJ)": 7.42, "r²SCAN-D4": 7.47, "B2GP-PLYP-D3(BJ)": 7.66}], "agreement": {"margin": 0.05, "all methods": {"on_each_member's_sign": {"agree": 4, "disagree": 0}, "on_each_pair's_order": {"agree": 6, "disagree": 0}}, "PBE0-D3(BJ) against ωB97M-V": {"on_each_member's_sign": {"agree": 4, "disagree": 0}, "on_each_pair's_order": {"agree": 6, "disagree": 0}, "mean_difference": 0.075, "mean_absolute_difference_as_percent_of_the_mean_size": 1.4, "mean_absolute_difference_in_changes_between_members_as_percent_of_their_mean_size": 14.6}, "r²SCAN-D4 against ωB97M-V": {"on_each_member's_sign": {"agree": 4, "disagree": 0}, "on_each_pair's_order": {"agree": 6, "disagree": 0}, "mean_difference": 0.135, "mean_absolute_difference_as_percent_of_the_mean_size": 2.2, "mean_absolute_difference_in_changes_between_members_as_percent_of_their_mean_size": 22.2}, "B2GP-PLYP-D3(BJ) against ωB97M-V": {"on_each_member's_sign": {"agree": 4, "disagree": 0}, "on_each_pair's_order": {"agree": 6, "disagree": 0}, "mean_difference": 0.308, "mean_absolute_difference_as_percent_of_the_mean_size": 4.6, "mean_absolute_difference_in_changes_between_members_as_percent_of_their_mean_size": 27.5}}}, {"quantity": "the adiabatic electron affinity, in eV", "methods_and_checks": ["Single points in PySCF, in a triple-zeta basis with diffuse functions (quadruple zeta for CCSD(T)), on ωB97X-D3(BJ) structures, with a shared spin–orbit shift and, unless the value is vertical, zero-point energy. A member may never have been made. Each ion has the lowest form that any start reached. Other isomers weren't searched for, and may lie lower. The check that follows covers only the members that are marked as within it. On 36 measured adiabatic electron affinities of transition metals' compounds (mostly oxides and carbonyls, with only two halides), ωB97M-V is off by a mean of 0.20 eV (9.8%), which passes the limit of 12% that was set beforehand, as do its trends."], "members": [{"member": "Ru(dmbd)", "ωB97M-V": 0.25, "PBE0-D3(BJ)": 0.38, "r²SCAN-D4": 0.46, "B2GP-PLYP-D3(BJ)": 0.35, "CCSD(T)": 0.47}, {"member": "Ru(dmbd)(CO)", "ωB97M-V": 0.7, "PBE0-D3(BJ)": 0.77, "r²SCAN-D4": 0.84, "B2GP-PLYP-D3(BJ)": 0.79}, {"member": "Ru(dmbd)(CO)2", "ωB97M-V": 1.14, "PBE0-D3(BJ)": 1.23, "r²SCAN-D4": 1.36, "B2GP-PLYP-D3(BJ)": 1.25}, {"member": "Ru(dmbd)(CO)3", "note": "Ru(dmbd)(CO)3⁻ has 1 stretched or broken Ru–C bond (3.61 Å). So this value isn't comparable with an intact ion's.", "ωB97M-V": 0.14, "PBE0-D3(BJ)": 0.37, "r²SCAN-D4": 0.54, "B2GP-PLYP-D3(BJ)": 0.37}], "agreement": {"margin": 0.05, "all methods": {"on_each_member's_sign": {"agree": 4, "disagree": 0}, "on_each_pair's_order": {"agree": 5, "disagree": 1}}, "PBE0-D3(BJ) against ωB97M-V": {"on_each_member's_sign": {"agree": 4, "disagree": 0}, "on_each_pair's_order": {"agree": 5, "disagree": 0, "too_close_to_tell": 1}, "mean_difference": 0.13, "mean_absolute_difference_as_percent_of_the_mean_size": 23.3, "mean_absolute_difference_in_changes_between_members_as_percent_of_their_mean_size": 15.1}, "r²SCAN-D4 against ωB97M-V": {"on_each_member's_sign": {"agree": 4, "disagree": 0}, "on_each_pair's_order": {"agree": 5, "disagree": 1}, "mean_difference": 0.243, "mean_absolute_difference_as_percent_of_the_mean_size": 43.5, "mean_absolute_difference_in_changes_between_members_as_percent_of_their_mean_size": 22.9}, "B2GP-PLYP-D3(BJ) against ωB97M-V": {"on_each_member's_sign": {"agree": 4, "disagree": 0}, "on_each_pair's_order": {"agree": 5, "disagree": 0, "too_close_to_tell": 1}, "mean_difference": 0.133, "mean_absolute_difference_as_percent_of_the_mean_size": 23.8, "mean_absolute_difference_in_changes_between_members_as_percent_of_their_mean_size": 12.5}}}, {"quantity": "the peak of the total cross section for ionisation by electrons, in Å²", "methods_and_checks": ["The binary-encounter-Bethe (BEB) model, on PySCF's Hartree–Fock orbitals with its threshold moved to DFT's ionisation energy, or on G₀W₀'s levels from ωB97X-D3(BJ). Both have core potentials beyond Ne. On 1 measured peak cross section of a transition metal's compound, BEB on Hartree–Fock's levels is off by 0.30 Å² (2.0%), but that is too few to judge."], "members": [{"member": "Ru(dmbd)", "BEB on Hartree–Fock's levels": 24.2, "BEB on G₀W₀'s levels": 26.6}, {"member": "Ru(dmbd)(CO)", "BEB on Hartree–Fock's levels": 23.7, "BEB on G₀W₀'s levels": 27.3}, {"member": "Ru(dmbd)(CO)2", "BEB on Hartree–Fock's levels": 24.6, "BEB on G₀W₀'s levels": 29.1}, {"member": "Ru(dmbd)(CO)3", "BEB on Hartree–Fock's levels": 26.4, "BEB on G₀W₀'s levels": 31.3}], "agreement": {"BEB on G₀W₀'s levels against BEB on Hartree–Fock's levels": {"on_each_member's_sign": {"agree": 4, "disagree": 0}, "on_each_pair's_order": {"agree": 5, "disagree": 1}, "mean_difference": 3.85, "mean_absolute_difference_as_percent_of_the_mean_size": 15.6, "mean_absolute_difference_in_changes_between_members_as_percent_of_their_mean_size": 98.8}}}, {"quantity": "the mean static electronic polarisability, in Å³", "methods_and_checks": ["ωB97M-V without its VV10 term, in PySCF, with all electrons in x2c-TZVPPall and diffuse functions. The polarisability is the electronic part alone, from the dipole in small static fields. The check that follows covers only the members that are marked as within it. On 16 measured polarisabilities (of hydrides, halides, three metallocenes and OsO4), ωB97M-V is off by a mean of 0.31 Å³ (3.6%), which passes the limit of 6% that was set beforehand, as do its trends."], "members": [{"member": "Ru(dmbd)", "ωB97M-V": 15.8}, {"member": "Ru(dmbd)(CO)", "ωB97M-V": 18.5}, {"member": "Ru(dmbd)(CO)2", "ωB97M-V": 20.5}, {"member": "Ru(dmbd)(CO)3", "ωB97M-V": 22.2}]}]}